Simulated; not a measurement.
{"formula": "Ce2TiWN6", "space_group": "P2_1/c", "property": "electric field gradients and quadrupole couplings", "method": {"name": "r²SCAN", "program": "dft", "known_error": "In our tests on 74 crystals, 83 quadrupole couplings of various elements lay typically 10% from the measured ones, and within 25% four times in five, though small ones can be far off."}, "notes": ["The gradients are for atoms at rest. Vzz is the tensor's principal value of largest size. A coupling is the size of eQVzz/h, for the isotope's tabulated quadrupole moment Q (Stone, IAEA, INDC(NDS)-0833, 2021). A site's number counts its element's sites in the structure's order.", "Spin–orbit coupling is left out, which can move the gradients at and beside Ce and W. In our tests it moved some heavy elements' by next to nothing, and Bi's in Bi₂Se₃ by over half.", "We haven't compared a gradient at W with measurement, so the known error doesn't cover it."], "caution": "Some of these results are doubtful; see the notes after them.", "values": {"sites": {"Ce": {"Vzz_1e21_V_per_m2": null}, "Ti": {"Vzz_1e21_V_per_m2": 1.42, "asymmetry": 0.69, "isotope": "49Ti", "quadrupole_coupling_size_MHz": 8.46, "highest_NQR_line_MHz": 1.72}, "W": {"Vzz_1e21_V_per_m2": 8.39, "asymmetry": 0.96}, "N1": {"Vzz_1e21_V_per_m2": -1.64, "asymmetry": 0.78, "Vzz_axis": "towards a neighbouring W", "isotope": "14N", "quadrupole_coupling_size_MHz": 0.81, "highest_NQR_line_MHz": 0.765}, "N2": {"Vzz_1e21_V_per_m2": 2.22, "asymmetry": 0.86, "Vzz_axis": "at 88° to its shortest bond (to W)", "isotope": "14N", "quadrupole_coupling_size_MHz": 1.1, "highest_NQR_line_MHz": 1.06}, "N3": {"Vzz_1e21_V_per_m2": 2.13, "asymmetry": 0.59, "Vzz_axis": "at 88° to its shortest bond (to W)", "isotope": "14N", "quadrupole_coupling_size_MHz": 1.05, "highest_NQR_line_MHz": 0.944}}}, "structure": {"cell": {"a": 5.506, "b": 5.593, "c": 9.55, "beta": 125.15}, "sites": [["Ce", "4e", 0.2545, 0.0453, 0.7494], ["Ti", "2a", 0, 0, 0], ["W", "2d", 0.5, 0, 0.5], ["N", "4e", 0.1621, 0.0246, 0.2522], ["N", "4e", 0.2487, 0.6961, 0.046], ["N", "4e", 0.3503, 0.2009, 0.0475]], "relaxed_in": "r²SCAN", "starting_structure": "a calculated one from the Alexandria database"}, "ground_state": {"method": "r²SCAN", "program": "dft", "energy_above_hull_meV_per_atom": 36, "magnetic_order": "none"}, "notes_on_the_results": {"notes": ["In 10²¹ V/m², Vzz comes out as −12.6 (asymmetry 0.53) at Ce. That isn't given as a value, since the f shell may be partly filled, and this calculation can't be relied on for which of its orbitals are filled.", "By Löwdin's projections, N1's p orbital along the axis of Vzz holds 1.42 electrons, and the two across it 1.34 each on average; N2's p orbital along the axis of Vzz holds 1.32 electrons, and the two across it 1.39 each on average; N3's p orbital along the axis of Vzz holds 1.32 electrons, and the two across it 1.39 each on average. These counts move charge from anions to cations, so they compare only between sites with like neighbours, and to about 0.03 electron. In our tests an imbalance of under 0.2 electron followed the gradient poorly.", "Where the asymmetry is near 1, Vzz's sign and axis say little.", "The remaining notes are on the crystal's structure and ground state.", "In r²SCAN, a gap as narrow as this crystal's is often half the real one, or less."]}, "run_times": {"this_property": ["r²SCAN single point with electric field gradients (20 atoms, 150 k-points): 24 s on 16 vCPUs (Intel Xeon).", "r²SCAN single point (20 atoms, 150 k-points): 28 s on 16 vCPUs (Intel Xeon).", "Together these used 14 vCPU-minutes."]}}